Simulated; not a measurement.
{"formula": "SrMg5Ga2", "space_group": "Immm", "property": "orbital make-up of the electronic states", "method": {"name": "r²SCAN, with Löwdin's projections of the states", "program": "our DFT code", "known_error": "In our tests on 61 crystals, our DFT code and VASP agreed within 0.05 eV on a centre and 1 point on a share nine times in ten, but another choice of orbitals often changes a share by 10 to 60% of itself, and typically moves a centre by 0.1 eV, or by 0.3 for an early metal's d and 0.7 for a metal's p."}, "notes": ["Our DFT code projects the states on free atoms' orbitals, made orthogonal by Löwdin's method, and our own script averages over energy, so counts and shares are approximate.", "A shell's centre is the mean energy of the middle 80% of its filled states, over all its element's atoms, and its marks are the means around their 10% and 90% points. Its count includes its share of the bonds, so a formally empty shell has one too.", "Energies are from the Fermi level, and states are counted down to −17 eV. A shell may have gaps between its marks, so its centre is a mean and needn't be a level. Weight in a distant band can pull a mark far out, and the centre too.", "Densities of states are of both spins, and are converged to about 5%, except beside narrow peaks and in dips. Those at the Fermi level are averaged over about 0.1 eV, so beside a steep edge they take in its tail.", "The rest of the states lies in shells that aren't named, such as most elements' outer s, or in no orbital, as between the atoms. Most metals' empty p shells aren't projected on, so their neighbours' counts and shares take in part of that weight.", "The empty d shell of Sr is projected on for the shares, and not for the counts.", "The d shell of Sr is wide enough to take in part of the neighbours' states, so its weight at the Fermi level can be too high."], "values": {"filled_shells": {"Ga 4s": {"electrons_per_atom": 1.7, "centre_eV": -6.27, "lower_mark_eV": -7.7, "upper_mark_eV": -2.6}, "Ga 4p": {"electrons_per_atom": 3.8, "centre_eV": -1.96, "lower_mark_eV": -4.0, "upper_mark_eV": -0.5}}, "states_at_the_fermi_level_per_eV_per_atom": 0.38, "mean_states_per_eV_per_atom_in_ranges_from_the_fermi_level": {"−1.5 to 0 eV": 0.46, "−0.3 to 0 eV": 0.38, "0 to 0.3 eV": 0.34, "0 to 1.5 eV": 0.32}, "shares_at_the_fermi_level_percent": {"Ga 4p": 43, "Sr 4d": 18, "Ga 4s": 2, "the rest": 37}, "states_at_the_fermi_level_per_eV_per_atom_of_its_element": {"Sr 4d": 0.55, "Ga 4s": 0.03, "Ga 4p": 0.65}}, "structure": {"cell": {"a": 4.436, "b": 8.226, "c": 10.525}, "sites": [["Sr", "2a", 0, 0, 0], ["Mg", "2d", 0.5, 0, 0.5], ["Mg", "8l", 0, 0.1823, 0.3413], ["Ga", "4j", 0.5, 0, 0.2403]], "relaxed_in": "r²SCAN", "starting_structure": "a calculated one from the Alexandria database"}, "ground_state": {"method": "r²SCAN", "program": "our DFT code", "energy_above_hull_meV_per_atom": 0, "magnetic_order": "none"}, "notes_on_the_results": {"notes": ["Within 1.5 eV of the Fermi level the density of states, per eV and atom and averaged over about 0.1 eV, is highest (0.54) at −1.10 eV. Within 1.5 eV of the Fermi level it is lowest (0.30) at +0.30 eV."]}, "run_times": {"this_property": ["Our DFT code, r²SCAN single point with density of states, 2 runs (8 atoms, 9×9×9 k-mesh, 17×17×17 k-mesh for the density of states): 38 s each on 16 vCPUs (AMD EPYC).", "Of these, the runs added for the analysis of the shells (methods run: r²SCAN) used 10 vCPU-minutes.", "Of these, the runs added for the analysis of the Fermi level (methods run: r²SCAN) used 10 vCPU-minutes.", "A calculation may also rest on runs that weren't added for it."]}}